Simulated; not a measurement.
{"formula": "BaAs2Te2Se6", "space_group": "P-1", "property": "spin–orbit splittings at the band edges", "method": {"name": "r²SCAN with spin–orbit coupling", "program": "dft", "known_error": "In our tests on 11 semiconductors with no atom heavier than tellurium, r²SCAN's split-off energies were typically 5% under the measured ones (in Carrier and Wei, arXiv:cond-mat/0403409), while its gaps are usually too narrow, and its spin splittings have had only one test against measurement (Sakano et al., arXiv:1205.3005)."}, "notes": ["The bands, and so the gap, were made self-consistent with spin–orbit coupling, with no atom moved.", "The crystal has an inversion, which with time reversal keeps every level twofold, so no band's spins are split.", "Coordinates of k are in the reciprocal axes of the conventional cell.", "The remaining notes are on the crystal's structure and ground state.", "Without spin–orbit coupling, a narrow gap in r²SCAN+rVV10 of a compound of Sb, Te, Hg or Tl can be too wide as well as too narrow."], "structure": {"cell": {"a": 5.601, "b": 7.254, "c": 8.718, "alpha": 86.88, "beta": 70.73, "gamma": 87.36}, "sites": [["Ba", "1a", 0, 0, 0], ["As", "2i", 0.4327, 0.5861, 0.2053], ["Te", "2i", 0.3123, 0.9365, 0.3637], ["Se", "2i", -0.0019, 0.6755, 0.311], ["Se", "2i", 0.3325, 0.7964, 0.6333], ["Se", "2i", 0.4301, 0.264, 0.0625]], "relaxed_in": "r²SCAN+rVV10", "starting_structure": "a calculated one from the Alexandria database"}, "values": {"r²SCAN_gap_without_the_coupling_eV": 0.71, "r²SCAN_gap_with_the_coupling_eV": 0.68, "valence_top_at": "near k = (0.27, 0.15, 0.42)", "conduction_bottom_at": "zone-boundary point k = (0.5, 0, 0)", "valence_spin_splitting_meV": 0, "valence_spin_splitting_coefficient_α_eV_Å": 0, "conduction_spin_splitting_meV": 0, "conduction_spin_splitting_coefficient_α_eV_Å": 0}, "ground_state": {"method": "r²SCAN+rVV10", "program": "dft", "energy_above_hull_meV_per_atom": 110, "magnetic_order": "none"}, "notes_on_the_results": {"notes": ["Without the coupling, neither edge is a threefold level that lies clear of the other bands, so no split-off energy is given."]}, "run_times": {"this_property": ["r²SCAN single point (11 atoms, 32 k-points): 13 s on 4 vCPUs (AMD EPYC).", "r²SCAN single point (11 atoms, 140 k-points): 11 s on 16 vCPUs (AMD EPYC).", "r²SCAN single point with band energies, 4 runs (11 atoms, 84 k-points): from 11 s (bands at 15 k-points) to 27 s (bands at 216 k-points) on 16 vCPUs (AMD EPYC), summing to 66 s.", "r²SCAN+SOC single point with band energies (11 atoms, 48 k-points, with a search for the band edges over many further k-points): 28 s on 16 vCPUs (AMD EPYC).", "Together these used 29 vCPU-minutes."]}}